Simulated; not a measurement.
{"formula": "Sr2Pd6GeBi", "space_group": "C2/m", "property": "electric field gradients and quadrupole couplings", "method": {"name": "r²SCAN", "program": "our DFT code", "known_error": "In our tests on 74 crystals, 83 quadrupole couplings of various elements lay typically 10% from the measured ones, and within 25% four times in five, though small ones can be far off."}, "notes": ["The gradients are for atoms at rest. Vzz is the tensor's principal value of largest size. A coupling is the size of eQVzz/h, for the isotope's tabulated quadrupole moment Q (Stone, IAEA, INDC(NDS)-0833, 2021, and for Bi arXiv:2503.19488). A site's number counts its element's sites in the structure's order. The gradients are calculated with harder PAW data than usual, which can change the gradients at elements other than Bi by about a tenth.", "Spin–orbit coupling is left out, which can move the gradients at and beside Bi. In our tests it moved some heavy elements' by next to nothing, and Bi's in Bi₂Se₃ by over half."], "caution": "Some of these results are doubtful; see the notes after them.", "structure": {"cell": {"a": 12.15, "b": 5.604, "c": 8.675, "beta": 130.92}, "sites": [["Sr", "4i", 0.2533, 0, 0.7238], ["Pd", "4i", 0.2449, 0, 0.0994], ["Pd", "8j", 0.0125, 0.2465, 0.7771], ["Ge", "2a", 0, 0, 0], ["Bi", "2d", 0, 0.5, 0.5]], "relaxed_in": "r²SCAN", "starting_structure": "a calculated one from the Alexandria database"}, "values": {"sites": {"Sr": {"Vzz_1e21_V_per_m2": 1.15, "asymmetry": 0.05, "isotope": "87Sr", "quadrupole_coupling_size_MHz": 8.47, "highest_NQR_line_MHz": 1.41}, "Pd1": {"Vzz_1e21_V_per_m2": -7.19, "asymmetry": 0.55, "isotope": "105Pd", "quadrupole_coupling_size_MHz": 115, "highest_NQR_line_MHz": 32.7}, "Pd2": {"Vzz_1e21_V_per_m2": -7.26, "asymmetry": 0.53, "isotope": "105Pd", "quadrupole_coupling_size_MHz": 116, "highest_NQR_line_MHz": 33.1}, "Ge": {"Vzz_1e21_V_per_m2": -12.3, "asymmetry": 0.44, "isotope": "73Ge", "quadrupole_coupling_size_MHz": 58.3, "highest_NQR_line_MHz": 9.56}, "Bi": {"Vzz_1e21_V_per_m2": 22.9, "asymmetry": 0.01, "Vzz_axis": "at 77° to its shortest bond (to Pd)", "isotope": "209Bi", "quadrupole_coupling_size_MHz": 234, "highest_NQR_line_MHz": 39.0}}}, "ground_state": {"method": "r²SCAN", "program": "our DFT code", "energy_above_hull_meV_per_atom": 74, "magnetic_order": "none"}, "notes_on_the_results": {"notes": ["By Löwdin's projections, Bi's p orbital along the axis of Vzz holds 1.15 electrons, and the two across it 1.20 each on average. These counts move charge from anions to cations, so they compare only between sites with like neighbours, and to about 0.03 electron. In our tests an imbalance of under 0.2 electron followed the gradient poorly.", "The gradient at Pd1 and Pd2 is what is left of large parts that cancel. In our repeats of gradients over 0.3 × 10²¹ V/m² that passed our other checks, our DFT code's and VASP's sizes differed by over a quarter at 3 of 36 sites of Pd and 12 of 55 of Pt.", "At Sr, Pd1, Pd2 and Ge, a coarser mesh of k-points may change the gradient by up to a quarter, or by 0.04 × 10²¹ V/m² where it is small."]}, "run_times": {"this_property": ["Our DFT code, r²SCAN single point with electric field gradients, 2 runs (10 atoms, 800 eV cutoff): 57 s (864 k-points) and 2.1 min (2,025 k-points) on 16 vCPUs (AMD EPYC).", "Our DFT code, r²SCAN single point (10 atoms, 384 k-points): 14 s on 16 vCPUs (AMD EPYC).", "Together these used 53 vCPU-minutes."]}}